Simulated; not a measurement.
{"material": "amorphous Bi₅₈Nb₄₂ oxide", "nominal_atomic_percent": {"Bi": 19.86, "Nb": 14.38, "O": 65.75}, "how_its_cells_were_made": "The learned potential PET-MAD-S 1.6 cooled 6 melts of about 99 atoms (starting temperature 3700 to 4300 K) at 81 to 94 K/ps, with its pressure corrected to DFT's, to 45% of their starting temperature, and then to 300 K in a few ps. VASP, in r²SCAN+rVV10 without spin, then relaxed each glass's atoms and volume at 0 K. Springs kept the hot anions from pairing. So fast a quench leaves more disorder than a real glass has, and the composition may really crystallise or unmix.", "cell": "Number 4 of 6. One cell's values scatter about the glass's.", "atoms_in_the_cell": {"Bi": 20, "Nb": 14, "O": 65}, "structure": {"method": "A learned potential's quench, last relaxed in r²SCAN+rVV10 by our DFT code.", "cubic_cell_side_angstrom": 11.383, "positions_angstrom": {"Bi": [[0.75, 7.91, 5.84], [7.72, 2.98, 4.45], [4.3, 1.19, 3.17], [7.24, 3.19, 9.65], [2.98, 4.31, 3.53], [10.87, 3.95, 0.57], [4.66, 7.61, 1.97], [8.67, 5.27, 7.19], [10.76, 7.06, 10.46], [7.84, 7.36, 4.62], [3.38, 4.42, 10.74], [4.97, 0.2, 10.3], [0.74, 3.65, 8.76], [6.65, 8.37, 9.85], [2.05, 1.59, 6.04], [1.32, 6.83, 1.99], [10.3, 10.82, 4.39], [1.11, 10.41, 8.69], [1.2, 0.82, 0.33], [6.98, 0.57, 7.15]], "Nb": [[10.03, 1.72, 6.95], [9.01, 10.99, 10.25], [5.79, 3.54, 1.4], [6.14, 10.08, 4.13], [3.01, 7.93, 10.25], [4.91, 3.61, 6.88], [9.37, 8.92, 7.7], [2.11, 10.36, 2.92], [7.64, 0.41, 1.66], [4.04, 9.74, 7.01], [3.54, 6.74, 7.13], [11.18, 4.81, 4.6], [7.67, 5.84, 0.69], [8.76, 8.63, 1.74]], "O": [[10.93, 8.13, 8.18], [4.29, 10.41, 3.27], [8.9, 1.26, 2.51], [3.2, 6.66, 0.36], [3.75, 3.67, 1.48], [7.46, 9.67, 5.33], [1.7, 2.97, 10.55], [6.06, 1.52, 1.21], [0.95, 9.71, 4.29], [2.31, 11.25, 10.18], [8.3, 1.13, 11.09], [2.33, 0.7, 4.13], [8.83, 8.92, 9.71], [2.48, 10.93, 7.01], [10.82, 11.15, 10.43], [0.16, 1.68, 8.23], [4.02, 2.57, 5.5], [8.52, 2.02, 8.07], [5.79, 5.57, 1.34], [9.9, 4.16, 3.55], [6.01, 1.55, 8.94], [6.45, 2.37, 6.14], [10.25, 6.04, 5.86], [0.64, 6.59, 4.15], [4.41, 5.35, 6.16], [5.0, 8.09, 7.37], [7.44, 5.92, 10.26], [9.59, 5.6, 0.64], [3.02, 8.24, 5.9], [9.37, 8.74, 3.49], [8.19, 7.49, 7.31], [6.41, 4.28, 7.97], [4.44, 8.97, 10.83], [8.91, 10.37, 0.79], [5.32, 3.42, 10.81], [5.92, 3.48, 3.29], [4.9, 10.56, 8.45], [2.68, 8.72, 2.18], [5.87, 8.12, 3.9], [0.76, 5.54, 11.29], [2.67, 8.83, 8.49], [7.62, 3.86, 0.94], [3.28, 6.35, 3.06], [1.22, 3.67, 5.1], [10.32, 8.1, 0.89], [7.17, 9.94, 2.36], [3.68, 3.36, 8.16], [9.14, 10.88, 8.23], [5.05, 10.7, 5.73], [10.37, 3.93, 9.83], [10.09, 9.47, 6.04], [1.2, 8.31, 10.63], [0.63, 10.7, 1.86], [1.77, 6.23, 6.99], [8.05, 6.84, 2.47], [10.17, 3.45, 6.29], [7.59, 5.01, 5.4], [7.3, 7.91, 0.47], [1.07, 4.64, 2.61], [6.84, 10.47, 10.38], [6.58, 0.56, 3.6], [11.34, 0.72, 5.81], [2.96, 0.41, 1.55], [8.8, 0.9, 5.67], [3.6, 6.45, 9.1]]}}, "density": {"method": "The volume that VASP's r²SCAN+rVV10 gave after the learned potential's quench.", "known_error": "It was 4% from the measured density (root mean square) in 45 oxide glasses and dense films.", "g_per_cm3": 7.34}, "thermal_conductivity": {"method": "Calculated by the harmonic theory of Allen and Feldman, in r²SCAN+rVV10 without spin, by our plane-wave PAW DFT code. That relaxed the cell's atoms again at its volume, to 0.003 eV/Å, and found its force constants by perturbation theory, at 500 eV and Γ. They were interpolated to 4×4×4 wavevectors, with the long-ranged forces of the Born charges. A mode's diffusivity sums its couplings to the others by the heat flux, and we gave that sum's delta function a Gaussian's standard deviation of 0.93 meV, which is four spacings of the lower half of the modes. The modes have Bose–Einstein statistics, and the structure is frozen at every temperature. Anharmonicity, the long free paths of sound waves, any electrons' heat and a film's interfaces are left out.", "known_error": "It usually reads low, and it failed its check on films. For about 55 bulk oxide glasses at room temperature, it gave a median 0.8 of the measured value, and 0.65 to 1.1 for eight in ten. About a quarter of those were measured as diffusivities, which we multiplied by our own heat capacities. For 19 oxide and nitride films the median was 0.8 too, but that range was 0.5 to 1.6, and it predicted the changes between one laboratory's films no better than assuming none. In–Zn and In–Ga–Zn oxides read 0.45 to 0.75, and no oxide of Hf or Zr could be checked. Other temperatures are nearly unchecked, and the cold values can be much lower still, as Si₃N₄'s was at 100 K.", "cautions": ["Some of these results are doubtful; see the notes after them."], "at_300_k_w_per_m_k": 0.613, "along_x_y_and_z_at_300_k_w_per_m_k": [0.617, 0.61, 0.611], "by_temperature_w_per_m_k": {"100 K": 0.325, "150 K": 0.433, "200 K": 0.513, "250 K": 0.571, "300 K": 0.613, "400 K": 0.665, "500 K": 0.694, "600 K": 0.711}, "notes_on_the_results": {"cautions": ["In this cell, some interpolated modes away from Γ are imaginary, and are left out."]}}, "dielectric_response": {"method": "Perturbation theory in r²SCAN+rVV10 by our DFT code, on a shifted 2×2×2 mesh, with the ions' part from the harmonic modes at Γ. One soft mode can dominate that part in a cell.", "known_error": "These weren't themselves checked against measurements. In 356 oxide cells both constants were a median 2% above those of a method in VASP, whose static constant erred by about 25% against measured oxides. That one was 1.6 to 1.8 times too high for five of nine films with much La or Zr, and only 0.4 to 0.6 of the four highest measured constants, those of Nb₂O₅, SrTa₂O₆, LaLuO₃ and a bismuth borate.", "electronic_dielectric_constant": 5.33, "static_dielectric_constant": 36.6, "mean_born_charges_e": {"Bi": 4.45, "Nb": 5.88, "O": -2.64}}, "run_times": ["r²SCAN+rVV10 relaxation, perturbation theory with a field and Allen–Feldman sums in our DFT code (99 atoms): 654 s on 16 vCPUs (AMD EPYC)."]}